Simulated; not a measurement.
{"material": "amorphous Si₇₅H₂₅ at 1.947 g/cm³", "family": "covalent amorphous films", "design": {"base": "Si", "second": "H", "second_percent": 25, "third": null, "third_percent": 0, "fourth": null, "fourth_percent": 0, "packing": 88}, "nominal_atomic_percent": {"H": 25.0, "Si": 75.0}, "method": "One cell of this glass, which learned potentials quenched from the melt and DFT then relaxed. One cell's values scatter about the glass's. Springs hindered gas molecules from forming while it was hot, and where there is Si they also hinder any O from bonding to C or H. The density is an input. So fast a quench leaves far more dangling bonds than a real film has, and the composition may really crystallise or unmix. VASP then calculated the cells in r²SCAN+rVV10 at one k-point, without spin. A cell counts as relaxed if no force is over 0.15 eV/Å. A learned potential proposes how the ions follow a strain or a field, and directions in which it slides are pinned. That can leave one cell's modulus a fifth too high. The moduli are Voigt's averages, an upper bound. Neighbours are counted within 0.4 Å of the sum of their covalent radii but not across four-membered rings, and their means are over the atoms other than hydrogen. The mean bond length averages each kind of bond's median, and leaves out bonds to hydrogen. The formation energy is from the elements' crystals and molecules, whose runs had their own cutoff and k-meshes, with no correction. The electrons' responses are plain r²SCAN's. The spectrum is of independent electrons on a finer mesh, with the empty bands raised by HSE06's shift. The index is at 633 nm, from ε∞ in a finite field, with that spectrum's dispersion. A defect's absorption can pull a cell's index below √ε∞.", "check_against_measurements": {"summary": "Against measurements on deposited films, at their measured densities, this method's mean error, and its root-mean-square error in a change, were: Young's modulus 15% high and 31% (9 cases, and 4 with no value); index 31% high and 76% (10 cases, and 7 with no value); dielectric constant κ 4% low and 23% (13 cases, and 1 with no value). Over amorphous materials of all sorts, they were 1% high and 2% for 50 bond lengths, and 1% high and 13% for 53 coordination numbers. The index did no better than predicting no change. No formation energy or thermal conductivity was compared.", "properties": {"Young's modulus": {"bar": "missed, with an error in a change of 31%, against a bar of 22% and 143% for predicting no change", "least_change_taken_as_resolved": "37%"}, "dielectric constant κ": {"bar": "missed, with an error in a change of 23%, against a bar of 15% and 40% for predicting no change", "least_change_taken_as_resolved": "27%"}, "mean bond length": {"bar": "missed, with an error in a change of 2.7% among films, against a bar of 2% and 22% for predicting no change", "least_change_taken_as_resolved": "4%"}, "mean coordination number": {"bar": "missed, with an error in a change of 13% (15% among films), against a bar of 10% and 69% for predicting no change", "least_change_taken_as_resolved": "17%"}}, "failed": {"refractive index": "an error in a change of 76%, against a bar of 3.5% and 18% for predicting no change"}}, "caution": "Some of these results are doubtful; see the notes after them.", "atoms_in_the_cell": {"H": 30, "Si": 90}, "density_g_per_cm3": 1.947, "youngs_modulus_gpa": 71.691, "mean_coordination": 3.989, "mean_bond_length_angstrom": 2.355, "formation_energy_ev_per_atom": 0.203, "pressure_gpa": 0.172, "static_dielectric_constant": 10.462, "refractive_index": 3.526, "bulk_modulus_gpa": 45.405, "shear_modulus_gpa": 28.982, "electronic_dielectric_constant": 9.505, "hse06_gap_between_levels_at_gamma_ev": 1.255, "failures": [], "structure_from_the_learned_potential": {"cubic_cell_side_angstrom": 12.969, "positions_angstrom": {"H": [[5.092, 0.747, 6.465], [9.796, 0.317, 1.507], [11.974, 11.521, 2.246], [10.56, 4.094, 4.141], [2.182, 1.624, 9.333], [5.05, 1.517, 9.04], [4.041, 3.967, 6.705], [9.521, 12.471, 12.451], [1.004, 3.081, 4.786], [1.61, 11.165, 5.485], [4.689, 12.695, 3.12], [12.595, 9.294, 1.683], [11.413, 11.711, 11.721], [10.282, 0.296, 10.348], [12.492, 3.153, 7.804], [4.488, 0.286, 10.967], [3.834, 12.841, 0.192], [1.581, 3.597, 10.423], [12.54, 12.541, 4.251], [1.082, 11.562, 2.213], [12.893, 1.01, 6.969], [11.522, 1.786, 4.024], [2.726, 2.184, 0.471], [11.483, 5.352, 5.943], [3.254, 0.676, 7.485], [4.499, 10.761, 4.462], [3.534, 2.045, 3.361], [12.126, 2.487, 11.009], [1.402, 0.204, 10.826], [12.674, 2.69, 1.67]], "Si": [[0.095, 5.997, 4.01], [4.523, 3.917, 9.266], [9.25, 1.67, 1.819], [2.344, 3.063, 9.038], [6.317, 0.997, 5.656], [0.451, 7.756, 7.615], [4.094, 3.427, 3.504], [6.449, 3.558, 3.386], [3.071, 3.578, 0.066], [3.586, 4.579, 5.422], [9.321, 2.96, 5.984], [8.185, 12.874, 6.552], [11.585, 11.876, 5.183], [4.004, 6.18, 9.63], [7.179, 5.306, 2.002], [2.24, 10.656, 1.978], [7.492, 5.905, 11.041], [10.036, 5.182, 6.261], [9.834, 9.767, 0.948], [9.412, 12.529, 4.58], [1.774, 10.881, 6.946], [4.769, 9.681, 10.141], [12.913, 5.534, 0.27], [0.711, 4.05, 7.681], [0.316, 7.946, 5.237], [7.967, 4.456, 12.868], [9.449, 1.462, 9.911], [6.081, 0.122, 3.469], [7.733, 10.804, 1.236], [2.734, 8.173, 4.994], [5.34, 11.449, 8.67], [8.143, 9.456, 8.705], [11.664, 9.597, 4.684], [9.566, 7.521, 0.607], [10.814, 10.354, 11.855], [12.092, 9.189, 8.866], [10.029, 1.779, 4.047], [3.575, 9.873, 3.7], [1.355, 6.351, 2.009], [6.648, 7.531, 5.568], [6.993, 3.21, 5.738], [9.739, 1.252, 7.612], [0.228, 5.902, 9.022], [5.114, 6.413, 2.402], [9.16, 6.337, 2.64], [7.43, 1.011, 11.089], [9.675, 8.825, 5.642], [11.083, 5.063, 3.141], [6.624, 2.562, 12.663], [9.758, 6.107, 8.372], [11.57, 10.102, 2.405], [11.114, 5.376, 10.143], [6.915, 1.75, 1.97], [5.586, 10.028, 0.655], [12.962, 11.339, 8.452], [6.61, 3.645, 8.05], [1.246, 4.426, 5.402], [7.516, 5.671, 8.736], [3.676, 11.36, 0.258], [11.815, 3.871, 1.346], [7.175, 10.948, 7.257], [11.293, 6.766, 12.079], [6.667, 7.714, 7.932], [9.949, 3.255, 0.184], [1.72, 12.026, 9.928], [10.062, 8.446, 7.949], [2.827, 10.413, 11.216], [5.243, 6.179, 11.591], [8.042, 8.016, 11.869], [2.576, 8.692, 7.233], [4.441, 8.116, 8.494], [7.665, 11.398, 3.474], [4.428, 8.566, 1.957], [4.888, 3.795, 11.676], [7.46, 9.757, 5.216], [8.824, 6.78, 4.926], [2.164, 8.425, 1.157], [10.766, 3.108, 10.933], [3.317, 4.968, 1.919], [11.8, 0.033, 7.241], [1.934, 6.488, 10.56], [8.679, 10.079, 10.898], [8.124, 12.026, 12.217], [3.207, 12.282, 8.086], [12.287, 8.71, 11.194], [1.475, 4.624, 11.798], [5.544, 0.422, 9.916], [1.586, 8.51, 11.81], [4.56, 6.61, 4.73], [5.776, 8.493, 11.934]]}}, "structure_relaxed_by_dft": {"cubic_cell_side_angstrom": 12.969, "positions_angstrom": {"H": [[5.063, 0.736, 6.405], [9.83, 0.303, 1.509], [11.989, 11.529, 2.247], [10.557, 4.07, 4.119], [2.134, 1.69, 9.556], [5.017, 1.526, 9.072], [4.045, 4.061, 6.747], [9.56, 12.5, 12.463], [1.003, 3.037, 4.803], [1.577, 11.152, 5.483], [4.696, 12.659, 3.062], [12.562, 9.255, 1.676], [11.469, 11.736, 11.723], [10.293, 0.282, 10.334], [12.448, 3.129, 7.852], [4.505, 0.266, 11.006], [3.84, 12.845, 0.186], [1.461, 3.633, 10.496], [12.547, 12.536, 4.256], [1.086, 11.58, 2.215], [12.898, 0.999, 6.968], [11.521, 1.782, 4.044], [2.624, 2.161, 0.451], [11.506, 5.331, 5.939], [3.222, 0.704, 7.553], [4.518, 10.777, 4.468], [3.572, 2.042, 3.425], [12.133, 2.484, 10.982], [1.348, 0.166, 10.844], [12.7, 2.687, 1.65]], "Si": [[0.082, 5.976, 4.006], [4.539, 3.91, 9.283], [9.264, 1.655, 1.806], [2.345, 3.087, 9.105], [6.3, 1.003, 5.613], [0.462, 7.751, 7.605], [4.109, 3.433, 3.55], [6.475, 3.56, 3.375], [3.084, 3.53, 0.072], [3.561, 4.612, 5.448], [9.308, 2.954, 5.986], [8.168, 12.883, 6.526], [11.574, 11.871, 5.172], [4.028, 6.183, 9.604], [7.186, 5.314, 1.994], [2.232, 10.662, 1.989], [7.503, 5.9, 11.013], [10.051, 5.166, 6.265], [9.844, 9.785, 0.926], [9.405, 12.526, 4.564], [1.762, 10.884, 6.945], [4.773, 9.673, 10.124], [12.909, 5.527, 0.241], [0.679, 4.015, 7.715], [0.319, 7.944, 5.22], [7.982, 4.486, 12.857], [9.456, 1.456, 9.9], [6.082, 0.106, 3.428], [7.733, 10.824, 1.213], [2.73, 8.206, 4.988], [5.331, 11.464, 8.68], [8.139, 9.475, 8.711], [11.649, 9.588, 4.672], [9.569, 7.536, 0.607], [10.858, 10.38, 11.841], [12.089, 9.163, 8.864], [10.024, 1.786, 4.042], [3.588, 9.896, 3.698], [1.369, 6.326, 1.999], [6.643, 7.527, 5.565], [6.978, 3.23, 5.723], [9.723, 1.251, 7.605], [0.216, 5.904, 9.02], [5.112, 6.418, 2.373], [9.173, 6.346, 2.641], [7.449, 1.014, 11.081], [9.658, 8.818, 5.64], [11.08, 5.041, 3.122], [6.654, 2.569, 12.649], [9.738, 6.117, 8.361], [11.563, 10.112, 2.394], [11.093, 5.383, 10.142], [6.919, 1.747, 1.945], [5.591, 10.042, 0.643], [12.933, 11.318, 8.44], [6.662, 3.535, 8.091], [1.217, 4.388, 5.421], [7.491, 5.642, 8.714], [3.668, 11.363, 0.255], [11.823, 3.854, 1.324], [7.16, 10.971, 7.263], [11.283, 6.781, 12.075], [6.683, 7.716, 7.939], [9.946, 3.245, 0.168], [1.69, 12.006, 9.927], [10.053, 8.448, 7.949], [2.834, 10.403, 11.21], [5.25, 6.195, 11.577], [8.07, 8.015, 11.835], [2.59, 8.694, 7.237], [4.457, 8.119, 8.467], [7.672, 11.375, 3.468], [4.429, 8.578, 1.947], [4.899, 3.806, 11.69], [7.45, 9.756, 5.235], [8.824, 6.763, 4.933], [2.158, 8.434, 1.174], [10.768, 3.106, 10.916], [3.332, 4.931, 1.921], [11.783, 0.031, 7.229], [1.967, 6.518, 10.527], [8.727, 10.088, 10.899], [8.16, 12.046, 12.217], [3.189, 12.284, 8.107], [12.303, 8.709, 11.197], [1.543, 4.673, 11.801], [5.543, 0.43, 9.936], [1.599, 8.504, 11.817], [4.531, 6.631, 4.716], [5.818, 8.523, 11.919]]}}, "notes_on_the_results": {"known_limit": "A later test found that the cells of amorphous Si₇₅H₂₅ at 1.947 g/cm³ (a packing of 88) have partly unmixed. On average, Si is 96% of the atoms in a cell's richer half and 57% in the other, where a random mix would give about 81% and 69%. The means over the cells may therefore depend on their size, and needn't be a uniform film's. "}, "run_times": ["melt and quenches on learned NEPs in LAMMPS, and an anneal on PET-MAD-S 1.6, 6 runs (120 atoms): 5,504 to 5,695 s each on 4 vCPUs (AMD EPYC).", "r²SCAN+rVV10 relaxation in VASP, 6 runs (120 atoms): 281 to 620 s each on 16 vCPUs (AMD EPYC, Intel Xeon).", "r²SCAN response to a field in VASP, 4 runs (120 atoms): 769 to 1,935 s each on 16 vCPUs (AMD EPYC, Intel Xeon).", "r²SCAN+rVV10 force constants in VASP, 4 runs (120 atoms): 540 to 1,011 s each on 16 vCPUs (AMD EPYC).", "r²SCAN+rVV10 elastic constants in VASP, 6 runs (120 atoms): 478 to 1,326 s each on 16 vCPUs (AMD EPYC, Intel Xeon).", "HSE06 levels in VASP, 4 runs (120 atoms): 70 to 123 s each on 16 vCPUs (AMD EPYC).", "r²SCAN optical spectrum in VASP, 4 runs (120 atoms): 347 to 384 s each on 16 vCPUs (AMD EPYC, Intel Xeon)."]}